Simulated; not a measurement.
{"formula": "Ca3Ga4Al4", "space_group": "Immm", "property": "Bader charges", "method": {"name": "r²SCAN, with Bader's analysis of the density", "program": "our DFT code", "known_error": "In our tests on over 100 crystals, our DFT code's and VASP's mean charges of an element differed by 0.01 e in the median, and by about 0.3 e at most, in perchlorates, where our DFT code's match a calculation with all the electrons."}, "notes": ["Sites are numbered by element in the order of the structure's list, and are given only where an element's atoms differ by 0.05 e or more.", "A Bader charge is not an oxidation state: in a salt it's usually smaller, and in an alloy it also counts how the atoms share the space.", "Our own script averages the atoms' charges, and gives any maximum of the density on a bond between two like atoms of a non-metal or metalloid to those atoms.", "Electrons between the atoms, as in an electride, count as an atom's unless the density has a maximum there."], "structure": {"cell": {"a": 4.547, "b": 6.902, "c": 14.493}, "sites": [["Ca", "2a", 0, 0, 0], ["Ca", "4j", 0.5, 0, 0.3785], ["Ga", "4h", 0, 0.1837, 0.5], ["Ga", "4i", 0, 0, 0.2206], ["Al", "8l", 0, 0.3079, 0.3338]], "relaxed_in": "r²SCAN", "starting_structure": "a calculated one from the Alexandria database"}, "values": {"mean_charges_e": {"Ca": 1.33, "Ga": -1.62, "Al": 0.62}, "charges_of_unlike_sites_e": {"Ga1": -1.67, "Ga2": -1.56}, "mean_basin_volumes_Å3": {"Ca": 14.4, "Ga": 29.9, "Al": 16.2}}, "ground_state": {"method": "r²SCAN", "program": "our DFT code", "energy_above_hull_meV_per_atom": 60, "magnetic_order": "none"}, "run_times": {"this_property": ["Our DFT code, r²SCAN single point with Bader charges (11 atoms, 432 k-points): 10 s on 16 vCPUs (AMD EPYC)."]}}